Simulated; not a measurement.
{"formula": "Y2Pt4Zn3Ga", "space_group": "P-4m2", "property": "Bader charges", "method": {"name": "r²SCAN, with Bader's analysis of the density", "program": "our DFT code", "known_error": "In our tests on over 100 crystals, our DFT code's and VASP's mean charges of an element differed by 0.01 e in the median, and by about 0.3 e at most, in perchlorates, where our DFT code's match a calculation with all the electrons."}, "notes": ["Sites are numbered by element in the order of the structure's list, and are given only where an element's atoms differ by 0.05 e or more.", "A Bader charge is not an oxidation state: in a salt it's usually smaller, and in an alloy it also counts how the atoms share the space.", "Our own script averages the atoms' charges, and gives any maximum of the density on a bond between two like atoms of a non-metal or metalloid to those atoms.", "Electrons between the atoms, as in an electride, count as an atom's unless the density has a maximum there.", "The values leave out spin–orbit coupling."], "values": {"mean_charges_e": {"Y": 1.88, "Pt": -1.27, "Zn": 0.27, "Ga": 0.5}, "charges_of_unlike_sites_e": {"Pt1": -0.92, "Pt2": -0.92, "Pt3": -1.61, "Zn1": 0.39, "Zn2": 0.21}, "mean_basin_volumes_Å3": {"Y": 15.5, "Pt": 24.0, "Zn": 13.1, "Ga": 14.4}}, "structure": {"cell": {"a": 4.088, "c": 10.824}, "sites": [["Y", "2g", 0, 0.5, 0.2404], ["Pt", "1a", 0, 0, 0], ["Pt", "1b", 0.5, 0.5, 0], ["Pt", "2g", 0, 0.5, 0.6396], ["Zn", "1c", 0.5, 0.5, 0.5], ["Zn", "2g", 0, 0.5, 0.8657], ["Ga", "1d", 0, 0, 0.5]], "relaxed_in": "r²SCAN", "starting_structure": "a calculated one from the Alexandria database"}, "ground_state": {"method": "r²SCAN", "program": "our DFT code", "energy_above_hull_meV_per_atom": 62, "magnetic_order": "none"}, "run_times": {"this_property": ["Our DFT code, r²SCAN single point with Bader charges (10 atoms, 486 k-points): 56 s on 4 vCPUs (Intel Xeon)."]}}